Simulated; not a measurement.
{"property": "the formation energy and dipole of a step, from a vicinal face", "crystal": "fcc Al", "terrace": "(111)", "step": "the B step (close-packed, with a triangular microfacet)", "vicinal_face": "(221)", "PBEsol_sizes_ang": {"terraces' width": 8.2, "step's period": 2.84, "step's height": 2.32}, "series": ["The B step (close-packed, with a triangular microfacet) on Al(111), by the terraces' width", "The B step (close-packed, with a triangular microfacet) between (111) terraces, on the (221) faces of fcc crystals, by the crystal"], "method": "Plane-wave PAW DFT in VASP 6.6.1, in r²SCAN+rVV10, PBEsol, RPBE and LDA, with the dataset Al (made for PBE), a cutoff of 400 eV and 0.6 eV of first-order Methfessel–Paxton smearing, from which the energies are extrapolated to none. In rVV10, b is 11.95. PBEsol relaxed the atoms, keeping their symmetry, until no force passed 0.007 eV/Å, with rough real-space projectors and 110 k-points in the whole zone. Each method's energy is a single point on that structure, stretched to the method's own bulk lattice, on 306 k-points in PBEsol and as dense a mesh in the others. Each slab's energy includes a small correction for the truncation of its Ewald sum. The runs have no spin. There is no spin–orbit, zero-point or thermal term. No reconstruction was tried, though some real faces and edges have one.", "definitions": "A vicinal face is a regular staircase of terraces and steps, each one layer high. The step's energy is the face's energy less that of its terraces, for each period or length of step, so it includes the steps' interaction at this spacing. The terraces' part is read from a straight line through the energies of relaxed flat slabs of 6 to 16 layers, whose single points have 1521 k-points, at as many Al atoms for the area projected on the terrace. That fit, and the mean that gives the terrace's work function, weight the thicker slabs more. The dipole is the fall in the work function from the flat terrace's, times the face's area for each period of step and the vacuum's permittivity, and is positive with its positive end outward. Each slab was cut from the bulk crystal with a centre of inversion, so that its two faces are alike, and no atom is held. Lengths are in Å, and atoms are listed from the outermost in. Neighbours are those within 3.41 Å as cut. An atom's move and the mean change in its distances to them are from the slab as cut.", "known_errors": "This method missed our check against 13 measured step energies, some of which are free energies at high temperature. r²SCAN+rVV10's median error was 17% (PBEsol 11%, LDA 14%, RPBE 41%), within our mark of 20%, but only 61% of clearly different pairs came in the right order, where we asked for 80%. Its eight values on Cu, Ag, Pt and Pb were all within 20%, and two on TiN(100) within 31%. On Nb(110) it was five times the measured value, whose surface probably held oxygen. Its dipoles were 28% under the measured one on Cu(111), and 76% under on Pt(111). In PBEsol tests, steps' energies on Cu(111), Cu(100), Ru(0001), Mo(110) and Ir(111) stayed within ±1.5% in slabs 16 to 24 Å thick. Al's were up to 17% higher at 18 Å than at 24 Å with a denser k-mesh and wider smearing, and their dipoles were up to 3.5 times as large, or of the other sign. From 24 to 36 Å, four of Al's then stayed within ±3%, though their dipoles still moved by 10 to 28%. One on Ir(110) varied by ±9% from 18 to 30 Å, one on Pb(100) by ±10% from 18 to 24 Å, and one on Pb(111) by ±13% from 18 to 36 Å. On wide terraces of Cu and Ag, a k-mesh 1.7 times as dense each way moved them by 1 to 3%. Relaxing in each method moved those on Cu, Ru, Mo and TiN(100) by at most 0.5%. None of 13 steps found a lower structure when shaken in a cell twice as long.", "step_energy_meV_per_period": {"r²SCAN+rVV10": 265, "PBEsol": 255, "RPBE": 212, "LDA": 249}, "step_energy_meV_per_ang": {"r²SCAN+rVV10": 94.1, "PBEsol": 89.6, "RPBE": 73.8, "LDA": 88.1}, "changes_in_PBEsol's_energy_per_period_in_numerical_checks": {"a slab about 18 Å thick in place of 24": "+13 meV (5%)", "a k-mesh about 1.25 times as coarse each way": "-1 meV (0%)", "the two flat slabs of the nearest thicknesses in place of the line through all": "-3 meV (1%)"}, "vicinal_face's_surface_energy_J_per_m2": {"r²SCAN+rVV10": 1.229, "PBEsol": 1.098, "RPBE": 0.855, "LDA": 1.104}, "vicinal_face's_work_function_eV": {"r²SCAN+rVV10": 4.11, "PBEsol": 4.08, "RPBE": 3.97, "LDA": 4.19}, "change_in_PBEsol's_dipole_on_the_thinner_slab": "-0.014 debye", "in_PBEsol": {"missing_neighbours_per_period_beyond_the_terraces'": 2.0, "estimate_from_the_terrace's_energy_and_square_roots_of_neighbour_counts_meV_per_period": 315, "fall_in_the_step's_energy_by_relaxation_meV_per_period": 29, "slab": {"face": "(221)", "atoms": {"Al": 35}, "thickness_in_the_terrace's_layers": 10.5, "cell_ang": [[2.84, 0.0, 0.0], [0.0, 8.519, 0.0], [0.0, 0.0, 34.8]], "upper_face's_atoms_that_lack_neighbours": ["Al at 1.42 6.06 28.69; 7 neighbours; moved by +0.00 -0.09 -0.09; bonds -1.2%", "Al at 0.00 3.74 28.08; 9 neighbours; moved by +0.00 -0.05 -0.03; bonds -0.7%", "Al at 1.42 1.43 27.46; 9 neighbours; moved by +0.00 +0.01 +0.02; bonds -0.6%", "Al at 0.00 7.63 26.85; 11 neighbours; moved by +0.00 +0.06 +0.08; bonds +0.2%"]}}, "terrace's_surface_energy_J_per_m2": {"r²SCAN+rVV10": 1.091, "PBEsol": 0.966, "RPBE": 0.746, "LDA": 0.974}, "terrace's_work_function_eV": {"r²SCAN+rVV10": 4.14, "PBEsol": 4.1, "RPBE": 3.98, "LDA": 4.21}, "bulk_lattices_ang": {"r²SCAN+rVV10": {"a": 3.983}, "PBEsol": {"a": 4.016}, "RPBE": {"a": 4.061}, "LDA": {"a": 3.99}}, "doubts": ["Some of these results are doubtful; see the notes after them."], "notes_on_the_results": {"doubts": ["The thinner slab moves PBEsol's dipole of 0.016 debye by 0.014, so the dipoles are only rough."]}, "run_times": ["r²SCAN+rVV10 fit of a bulk lattice, in VASP (1 atoms): 88 s on 16 vCPUs (AMD EPYC).", "PBEsol fit of a bulk lattice, in VASP (1 atoms): 15 s on 16 vCPUs (AMD EPYC).", "RPBE fit of a bulk lattice, in VASP (1 atoms): 16 s on 16 vCPUs (Intel Xeon).", "LDA fit of a bulk lattice, in VASP (1 atoms): 16 s on 16 vCPUs (AMD EPYC).", "PBEsol relaxation of a slab, in VASP (35 atoms): 316 s on 32 vCPUs (AMD EPYC).", "r²SCAN+rVV10 single point of a slab, in VASP (35 atoms): 1,075 s on 32 vCPUs (Intel Xeon).", "PBEsol relaxation of a slab, in VASP, 12 runs (6 to 26 atoms): 80 to 439 s each on 16 vCPUs (AMD EPYC, Intel Xeon).", "r²SCAN+rVV10 single point of a slab, in VASP, 13 runs (6 to 16 atoms): 150 to 784 s each on 16 vCPUs (AMD EPYC, Intel Xeon).", "PBEsol single point of a slab, in VASP, 2 runs (35 atoms): 228 to 352 s each on 32 vCPUs (AMD EPYC, Intel Xeon).", "PBEsol single point of a slab, in VASP, 12 runs (6 to 26 atoms): 47 to 409 s each on 16 vCPUs (AMD EPYC, Intel Xeon).", "RPBE single point of a slab, in VASP (35 atoms): 369 s on 32 vCPUs (Intel Xeon).", "RPBE single point of a slab, in VASP, 12 runs (6 to 16 atoms): 39 to 521 s each on 16 vCPUs (AMD EPYC, Intel Xeon).", "LDA single point of a slab, in VASP (35 atoms): 280 s on 32 vCPUs (AMD EPYC).", "LDA single point of a slab, in VASP, 11 runs (6 to 16 atoms): 32 to 295 s each on 16 vCPUs (AMD EPYC, Intel Xeon)."]}